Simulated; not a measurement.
{"formula": "LaHgTc2O8", "space_group": "P-3m1", "property": "relaxed structure and formation energy", "method": {"name": "r²SCAN+rVV10", "program": "dft", "known_error": "On compounds with a large volume per atom in our tests, it missed measured formation enthalpies by 0.06 eV per atom and volumes by 1.7% on average. Its competing phases and elements may have used any of our builds. Put on one zero, their energies agreed within 0.13 meV per atom in nine of ten, but about one magnetic run in fifty ended in another state."}, "notes": ["The values with spin–orbit coupling rest on a further run, with no atom moved and the spins started along c. All the others leave it out.", "The hull is built from a list of measured and predicted phases of these elements, in the same method. Most of those were relaxed by a learned potential and then loosely by DFT, which in a few left the potential's cell as it was.", "In our tests the cohesive energies of 22 transition metals missed by 0.4 eV per atom on average, and a compound carries its elements' errors in proportion.", "The density takes Tc's mass number as 98.", "The states at the Fermi level are averaged over about 0.1 eV.", "A label such as O1 counts that element's sites, in the structure's order.", "Our list of phases has no other structure of this formula, so none was compared.", "Technetium has no stable isotope, so this crystal is radioactive.", "Without a U, r²SCAN+rVV10 can turn an insulating oxide or halide with moments into a metal.", "r²SCAN+rVV10 can give a metal moments that are too large, or that the real one lacks, and can choose the wrong order."], "caution": "Some of these results are doubtful; see the notes after them.", "structure": {"cell": {"a": 6.416, "c": 7.077}, "sites": [["La", "1a", 0, 0, 0], ["Hg", "1b", 0, 0, 0.5], ["Tc", "2d", "1/3", "2/3", 0.2578], ["O", "2d", "1/3", "2/3", 0.4974], ["O", "6i", 0.1858, 0.8142, 0.1722]], "relaxed_in": "r²SCAN+rVV10", "before_relaxation": {"source": "a calculated one from the Alexandria database", "space_group": "P-3m1", "cell": {"a": 6.455, "c": 8.006}, "sites": [["La", "1a", 0, 0, 0], ["Hg", "1b", 0, 0, 0.5], ["Tc", "2d", "1/3", "2/3", 0.2313], ["O", "2d", "1/3", "2/3", 0.4458], ["O", "6i", 0.184, 0.816, 0.1552]]}}, "values": {"formation_energy_eV_per_atom": -1.8, "energy_above_hull_meV_per_atom": 138, "cohesive_energy_eV_per_atom": 5.22, "band_gap_eV": 0.0, "states_at_fermi_level_per_eV_per_atom": 0.41, "unenhanced_sommerfeld_coefficient_mJ_per_K2_per_mol_of_atoms": 0.97, "density_g_per_cm3": 4.37, "volume_Å3_per_atom": 21.02, "magnetic_order": "ferromagnetic", "kind_of_order_is_decided_in_this_method": true, "net_moment_μB_per_formula_unit": 1.0, "formation_energy_with_spin_orbit_eV_per_atom": -1.792, "band_gap_with_spin_orbit_eV": 0.0, "states_at_fermi_level_with_spin_orbit_per_eV_per_atom": 0.41, "dimensions_of_bonding": 3, "is_polar": false, "nearest_neighbours_Å": {"Tc–O": 1.7, "La–O": 2.4, "Hg–O": 3.11}, "neighbours": {"La": "6 O at 2.40 Å [LaO₆ octahedron, angles 84 to 96°]", "Hg": "12 O (6 at 3.11 and 6 at 3.70 Å) and 2 La at 3.54 Å", "Tc": "4 O (1 at 1.70 and 3 at 1.75 Å) [TcO₄ tetrahedron]", "O1": "1 Tc at 1.70 Å and 3 Hg at 3.70 Å", "O2": "1 Tc at 1.75 Å, 1 La at 2.40 Å and 1 Hg at 3.11 Å"}, "lowest_mixture_of_other_formulas": [{"formula": "La2Tc2O9", "space_group": "P-1", "share_of_atoms": 0.542, "formation_energy_eV_per_atom": -2.517, "structure_is_by_analogy": true}, {"formula": "HgTcO4", "space_group": "P2_1/c", "share_of_atoms": 0.188, "formation_energy_eV_per_atom": -1.24, "structure_is_by_analogy": true}, {"formula": "Hg5Tc2O10", "space_group": "P2_1/c", "share_of_atoms": 0.177, "formation_energy_eV_per_atom": -1.021, "structure_is_by_analogy": true}, {"formula": "TcO2", "space_group": "Pbcn", "share_of_atoms": 0.094, "formation_energy_eV_per_atom": -1.719, "structure_is_by_analogy": true}], "energy_above_that_mixture_meV_per_atom": 138}, "notes_on_the_results": {"notes": ["DFT reaches this structure both by itself and after a learned potential has taken the relaxation's first steps. No distortion of lower symmetry was looked for, except any that an order of spins or orbitals brings, so the crystal may be unstable against one.", "Through its 6 O, La shares faces with 2 Hg, and corners with 6 Tc. Through its 12 O, Hg shares faces with 2 La, and edges with 6 Hg and 6 Tc. Through its 4 O, Tc shares edges with 3 Hg, and corners with 3 La.", "The crystal's strongest bonds, judged by their lengths, formed layers before its relaxation, and now form a three-dimensional network. A bond that joins them, Hg–O, has shortened from 3.44 to 3.11 Å.", "The formation energy is relative to double hcp La, solid Hg, hcp Tc and O₂ molecules.", "The Tc ions lie on a symmetry axis and, by a rough count from the net moment, may have their d level partly filled. Uniform strains that split it led to no clearly lower state, but no run started from a Jahn–Teller distortion that alternates from ion to ion. So r²SCAN+rVV10 could have missed a gap that needs such a distortion, or an order of the orbitals or charges.", "Its Fermi level lies about 0.4 eV above a gap of about 1.6 eV, with 1 electron between them for every 12 atoms."]}, "run_times": {"relaxation_and_ground_state": ["The learned potential PET-MAD, first guess at the structure, which DFT may not use (12 atoms): 17 s on 4 vCPUs (AMD EPYC).", "r²SCAN+rVV10 single point, 8 runs (12 atoms): from 12 s (5×5×5 k-mesh, light settings) to 55 s (5×5×5 k-mesh, spin-polarised, light settings) on 4 vCPUs (Intel Xeon), summing to 3.5 min.", "r²SCAN+rVV10 single point, 15 runs (spin-polarised): from 6 s (12 atoms, 150 k-points, light settings) to 27 s (12 atoms, 100 k-points, light settings) on 16 vCPUs (Intel Xeon), summing to 3.5 min.", "r²SCAN+rVV10 relaxation, 7 runs (spin-polarised): from 5 s (12 atoms, 72 k-points, 2 steps) to 1.7 min (12 atoms, 144 k-points, 10 steps) on 16 vCPUs, summing to 3.6 min.", "r²SCAN+rVV10 single point with band energies, 2 runs (12 atoms, 448 k-points, spin-polarised): 41 s (bands at 5 k-points) and 50 s (bands at 126 k-points) on 16 vCPUs (Intel Xeon).", "r²SCAN+rVV10 single point with density of states (12 atoms, 100 k-points, 800-point k-mesh for the density of states, spin-polarised): 21 s on 16 vCPUs (Intel Xeon).", "r²SCAN+rVV10+SOC single point with density of states (12 atoms, 100 k-points, 800-point k-mesh for the density of states): 40 s on 16 vCPUs (Intel Xeon).", "Together these used 2.8 vCPU-hours."]}}